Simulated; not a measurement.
{"formula": "SrAg2Te2", "space_group": "C2/c", "property": "spin–orbit splittings at the band edges", "method": {"name": "r²SCAN with spin–orbit coupling", "program": "dft", "known_error": "In our tests on 11 semiconductors with no atom heavier than tellurium, r²SCAN's split-off energies were typically 5% under the measured ones (in Carrier and Wei, arXiv:cond-mat/0403409), while its gaps are usually too narrow, and its spin splittings have had only one test against measurement (Sakano et al., arXiv:1205.3005)."}, "notes": ["The bands, and so the gap, were made self-consistent with spin–orbit coupling, with no atom moved.", "The crystal has an inversion, which with time reversal keeps every level twofold, so no band's spins are split.", "Coordinates of k are in the reciprocal axes of the conventional cell.", "The remaining notes are on the crystal's structure and ground state.", "r²SCAN+rVV10 puts Cu's and Ag's filled d levels too high, so such a compound's gap is typically 0.6 to 1.1 eV too narrow, and can close."], "caution": "The crystal's structure or ground state is in some doubt; see the notes after the results.", "structure": {"cell": {"a": 4.96, "b": 18.001, "c": 6.793, "beta": 91.13}, "sites": [["Ag", "8f", 0.2527, 0.0596, 0.1347], ["Sr", "4e", 0, 0.3113, 0.25], ["Te", "4e", 0, 0.6893, 0.25], ["Te", "4e", 0, 0.9301, 0.25]], "relaxed_in": "r²SCAN+rVV10", "starting_structure": "a calculated one from the Alexandria database"}, "values": {"r²SCAN_gap_without_the_coupling_eV": 1.37, "r²SCAN_gap_with_the_coupling_eV": 1.3, "valence_top_at": "Γ", "conduction_bottom_at": "near k = (0.44, 0.02, 0)", "valence_spin_splitting_meV": 0, "valence_spin_splitting_coefficient_α_eV_Å": 0, "conduction_spin_splitting_meV": 0, "conduction_spin_splitting_coefficient_α_eV_Å": 0}, "ground_state": {"method": "r²SCAN+rVV10", "program": "dft", "energy_above_hull_meV_per_atom": 92, "magnetic_order": "none"}, "notes_on_the_results": {"notes": ["Without the coupling, neither edge is a threefold level that lies clear of the other bands, so no split-off energy is given.", "The remaining notes are on the crystal's structure and ground state.", "Another structure of this formula, one from OQMD in space group P-3m1, lies 71 meV per atom below the crystal."]}, "run_times": {"this_property": ["r²SCAN single point, 2 runs (10 atoms): 16 s (36 k-points) and 42 s (120 k-points) on 4 vCPUs (Intel Xeon).", "r²SCAN single point with band energies (10 atoms, 36 k-points, bands at 85 k-points): 11 s on 16 vCPUs (Intel Xeon).", "r²SCAN single point with band energies (10 atoms, 36 k-points, bands at 15 k-points): 24 s on 4 vCPUs (Intel Xeon).", "r²SCAN+SOC single point with band energies (10 atoms, 36 k-points, with a search for the band edges over many further k-points): 17 s on 16 vCPUs (Intel Xeon).", "Together these used 13 vCPU-minutes."]}}